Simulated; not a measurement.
{"formula": "CdBrCl", "space_group": "P3m1", "property": "refractive index and optical absorption", "method": {"name": "r²SCAN+rVV10 by independent particles, moved to HSE06's gap, without excitons, local fields, phonons or spin–orbit coupling", "program": "dft", "known_error": "In our tests on 54 crystals with direct gaps over 1.2 eV, it missed the refractive index measured below the gap by 3% on average, while Abbe numbers were about a quarter too high, and absorption near the edge was often only half the measured."}, "notes": ["Local fields would lower the index and the absorption most for light polarised perpendicular to its layers. In our tests on four layered semiconductors, that index less the one within the layers was 0.2 to 0.6 too high, so a large birefringence may be half the real one, and a small one many times too small or of the wrong sign.", "The onsets rest on HSE06's gap, which is too narrow in such halides, and leave out excitons, which lower a real edge and so take back part of that error. In our tests on five, that gap lay from 1.5 eV under the measured edge of absorption to 0.3 above it.", "The remaining notes are on the crystal's structure and ground state.", "The gap of a halide in r²SCAN+rVV10 is typically 25 to 35% too narrow, by our tests."], "caution": "Some of these results are doubtful; see the notes after them.", "values": {"refractive_index_at_long_wavelengths": 1.93, "electronic_permittivity": 3.72, "refractive_index_at_589_nm": 1.97, "refractive_index_at_589_nm_by_polarisation": {"across c": 1.99, "along c": 1.95}, "birefringence_at_long_wavelengths": 0.039, "birefringence_at_589_nm": 0.042, "abbe_number": 30, "onset_of_direct_absorption_at_1_per_μm_eV": 4.35, "onset_above_band_gap_eV": 0.15, "onset_of_direct_absorption_at_10_per_μm_eV": 5.38, "direct_absorption_at_589_nm_per_μm": 0, "efficiency_of_an_ideal_solar_cell_0.5_μm_thick_by_direct_absorption_percent": 0.0}, "structure": {"cell": {"a": 3.908, "c": 6.05}, "sites": [["Cd", "1a", 0, 0, 0], ["Br", "1b", "1/3", "2/3", 0.2634], ["Cl", "1c", "2/3", "1/3", 0.7672]], "relaxed_in": "r²SCAN+rVV10", "starting_structure": "a calculated one from the Alexandria database"}, "ground_state": {"method": "r²SCAN+rVV10", "program": "dft", "energy_above_hull_meV_per_atom": 7, "magnetic_order": "none"}, "notes_on_the_results": {"notes": ["Every transition is moved up by 0.67 eV, which makes the least direct gap 4.26 eV, as in HSE06. The band gap in HSE06 is 4.20 eV, and without phonons nothing is absorbed between the two.", "The transition across r²SCAN+rVV10's least direct gap, at Γ, is allowed: its Kane energy 2|p|²/m is 2.03 eV, as a mean over polarisations (3.0 across c and 0.00 along c). That is summed over the 2 transitions within about 0.03 eV of the lowest.", "Some polarisation reaches 1 per μm at 4.31 eV, and at 4.59 eV all of them do, a spread of 0.28 eV. By axis, it is first reached at 4.31 eV across c and 4.59 eV along c.", "Up to 11 eV, the mean ε₂, smoothed by 0.1 eV, has peaks of 7.1 at 8.0 eV and 5.8 at 10.5 eV.", "Spin–orbit coupling, which is left out, narrows the least direct gap by 0.17 eV, and may move the onsets by as much."]}, "run_times": {"this_property": ["HSE06 single point with band energies (3 atoms, 75 k-points, bands at 5 k-points): 11 s on 16 vCPUs (Intel Xeon).", "r²SCAN+rVV10 single point with independent-particle optics (3 atoms, 240 k-points, 33 bands, k·p interpolation between the k-points): 19 s on 4 vCPUs (Intel Xeon).", "r²SCAN+rVV10 single point with independent-particle optics (3 atoms, 240 k-points, 1 k-point for the optics, 8 empty bands): 10 s on 4 vCPUs (Intel Xeon).", "Together these used 4.9 vCPU-minutes."]}}